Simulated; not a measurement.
{"property": "core-level binding energies and their shifts (XPS)", "surface": "bare monoclinic HfO₂(-111)", "species": "C4F8 (octafluorocyclobutane), adsorbed whole. 2 of its F are each bonded to 1 Hf of the surface.", "structure_from": "r²SCAN+rVV10 in our DFT code relaxed it, after a search with a learned potential. It's the lowest structure found in which the adsorbate stays whole, and its reactions, which may lead lower, weren't searched for. In that functional it lies at -0.68 eV from the clean slab and the free adsorbate.", "series": ["Core levels after adsorption of the fluorocarbons on bare monoclinic HfO₂(-111), changing the carbon frame", "Core levels after adsorption of C4F8 on bare oxides, changing the oxide", "Core levels after adsorption of C4F8 on monoclinic HfO₂(-111), changing how the surface is ended"], "slab": "The slab was cut from the bulk crystal, with 3 trilayers, of which the lowest is held. Its back is bare and relaxed. Here its cell has 72 O, 36 Hf, 8 F and 4 C in all, on 1.31 nm², which makes 0.76 of the added species per nm².", "definition": "A binding energy is the energy that takes one electron out of that atom's core shell, with the other electrons relaxed and the nuclei held, as in the main line of an X-ray photoelectron spectrum (XPS). It counts from the clean face's vacuum level, with the substrate's own lines held where they are on the clean face, as spectra are aligned in practice. A measured spectrum counts from the sample's Fermi level, and so lies several eV lower, so it's the distances between the lines here, the substrate's included, that compare with one. A shift is this line less the other, so that a positive one is a higher binding energy. Its initial-state part is the change in the depth of the shell's Kohn–Sham level without a hole, and its final-state part is the rest, which is negative where the hole is better screened. Satellites, multiplets and vibrations are left out.", "method": "Plane-wave PAW DFT in VASP 6.6.1, in r²SCAN, HSE06 and PBEsol, all on that one structure, with a cutoff of 450 eV, real-space projectors, Gaussian smearing of 0.05 eV, the Γ point, and the Coulomb kernel cut off across the vacuum. The PAW files are O, Hf_sv_GW, F and C. Each energy is the difference of two self-consistent total energies, with and without the hole (ΔSCF). The hole is spherical and has no spin, and the rest of the core is frozen. The runs have no spin. The electron leaves the slab. Our own classical correction turns the thin slab, with a hole in every cell, into a thick solid with one hole. It treats the hole as a charge in a layered dielectric (after Komsa and Pasquarello, Phys. Rev. Lett. 110, 095505, 2013), whose permittivity is the slab's own answer to a field in r²SCAN. With a hole the bands' fillings are held, with few or no empty bands, so VASP's warnings of too few bands and of their order are expected. The energy is minimised until a step gains under 3 meV, or for at most 16 steps (twice, if those still gain over 30), in PBEsol from the ground state's orbitals, and then in each other functional from the last one's. That aims at the state which grows out of the ground state, though where the hole pulls an empty level down, electrons can drift into it. Charges are Bader's, from critic2, and count the hole's own. They're only a rough guide to a shift, since a hole makes its atom's basin swell, and the border between two atoms of one element moves easily. So a species' gain of Bader electrons overstates what the hole draws from the slab, most of all where its atom is bonded to the surface. A bond here is a distance within about 0.4 Å of the sum of two covalent radii.", "scale": "The calculation gives only differences, so each functional is made to match one measured line of each element, which no shift depends on: F 1s at 694.31 eV in HF gas (as given by Beach, 1985); C 1s at 290.84 eV in CH4 gas (as given by Wang and Chong, 2025); Hf 4f7/2 at 14.2 eV from the Fermi level in hafnium (as given by the X-Ray Data Booklet), with HSE06 made to match r²SCAN on HfCl4 gas instead; O 1s at 539.9 eV in H2O gas (as given by Ozaki et al., 2016). ", "known_errors": "Our lab check was on OH, water and small molecules on oxides, half of them on TiO₂. r²SCAN missed 14 measured shifts between two lines of one element in one sample by 0.30 eV on average, or 11% of their mean size (HSE06 by 0.31 eV and PBEsol by 0.29 eV), and by 1.1 at most, and had the right sign in 14 of the 14 of 0.2 eV or more. It missed 4 distances between lines of unlike elements by 0.34 eV on average, or 0.16% (HSE06 by 0.26 eV and PBEsol by 0.53 eV), and by 0.5 at most. That met our own marks. It had no case like this one, with such a species on this sort of substrate, so these values' errors may be larger. A transition metal's own line in a compound is less sure: r²SCAN missed 6 measured shifts of Ti, Cr, Fe and Co between gases by 0.45 eV on average, or 18% (HSE06 by 0.30 eV). The scale of Hf is set in a metallic crystal, and carries over to other materials less well. On such scales r²SCAN's binding energies of gases were off from measurements by -0.1 to +0.1 eV for Sn, -1.2 to -0.3 eV for Ti, -1.1 to -0.3 eV for Cr, +0.3 to +0.4 eV for Fe and +0.2 to +0.9 eV for Co (at most 0.3%), and no other element was tested. A distance between such a line and another element's has that error too, and shifts between like compounds should be surer. On the molecules by which we chose the PAW files, r²SCAN's shifts differed on average from those of all-electron PySCF, whose whole core relaxes, by 0.03 eV for F (3%; 8 molecules; 0.01 eV in the final-state part alone), 0.05 eV for C (1%; 10 molecules; 0.03 eV in the final-state part alone), 0.04 eV for Hf (2%; 3 molecules; 0.25 eV in the final-state part alone) and 0.03 eV for O (2%; 8 molecules; 0.05 eV in the final-state part alone). In tests on a few insulators and semiconductors, a line moved by 0.03 eV on average and 0.16 at most with the holes twice as far apart, at the same coverage (21 holes, in PBEsol); by 0.03 eV on average and 0.10 at most with a thicker slab (9 holes, in PBEsol); by 0.01 eV on average and 0.08 at most with a finer k-mesh (15 holes, in PBEsol); by 0.03 eV on average and 0.13 at most with a cutoff of 600 eV and exact projectors (9 holes, in r²SCAN). Between our thin slabs of one compound, the distance of the substrate's own lines from each other varies by up to about 0.4 eV (0.7 in SrTiO₃). No shift of a surface species from a free molecule was checked against measurements, and such a one also has the error of the face's vacuum level. The lines are for this coverage, and include the field of the species in the other cells. In three PBEsol tests outside metals, a quarter of the coverage moved a line by 0.14 to 0.37 eV, or 14 to 27% of the species' change to the vacuum level. A line also depends on its structure: bonds 0.02 Å shorter moved one molecule's Hf 4f by 0.22 eV.", "substrate": {"about": "Its own lines are of a hole on one atom near the clean slab's middle, which is only 4 Å under its outermost atoms, moved by their initial-state shifts to the mean of that element's atoms there.", "binding_energy_eV": {"Hf 4f7/2": {"r²SCAN": 21.57, "HSE06": 21.54, "PBEsol": 21.24}, "O 1s": {"r²SCAN": 535.48, "HSE06": 535.48, "PBEsol": 535.65}}, "standard_deviation_of_those_atoms'_levels_in_r²SCAN_eV": {"Hf": 0.1, "O": 0.33}, "electronic_permittivity_in_the_slab's_middle_in_r²SCAN": 4.5, "change_of_the_vacuum_level_from_the_clean_face's_in_r²SCAN_eV": -0.35}, "lines": [{"line": "F 1s", "atom": "F1", "which_is": "F in C4F8, bonded to C, and to Hf of the surface", "atoms_like_it_with_itself": 2, "bond_lengths_ang": {"C": [1.35], "surface Hf": [2.66]}, "height_over_the_clean_face's_outermost_heavy_atom_ang": 1.6, "binding_energy_eV": {"r²SCAN": 694.22, "HSE06": 694.26, "PBEsol": 694.09}, "shifts": [{"from": "free C4F8's F bonded to C", "eV": {"r²SCAN": -0.5, "HSE06": -0.5, "PBEsol": -0.59}, "initial-state_part_in_r²SCAN_eV": 0.93, "final-state_part_in_r²SCAN_eV": -1.43}], "in_r²SCAN": {"bader_charge_without_and_with_the_hole_e": [-0.67, 0.04], "species'_gain_of_bader_electrons_with_the_hole": 0.08, "range_of_the_like_atoms'_initial-state_shifts_from_this_one_eV": [0.0, 0.18], "correction_for_the_hole's_images_already_included_eV": 2.75}}, {"line": "C 1s", "atom": "C2", "which_is": "C in C4F8, bonded to 2 F and 2 C", "atoms_like_it_with_itself": 4, "bond_lengths_ang": {"F": [1.33, 1.34], "C": [1.57, 1.57]}, "height_over_the_clean_face's_outermost_heavy_atom_ang": 3.5, "binding_energy_eV": {"r²SCAN": 296.77, "HSE06": 297.04, "PBEsol": 296.59}, "shifts": [{"from": "free C4F8's C bonded to 2 F and 2 C", "eV": {"r²SCAN": -0.33, "HSE06": -0.31, "PBEsol": -0.39}, "initial-state_part_in_r²SCAN_eV": 0.58, "final-state_part_in_r²SCAN_eV": -0.91}], "in_r²SCAN": {"bader_charge_without_and_with_the_hole_e": [1.32, 0.41], "species'_gain_of_bader_electrons_with_the_hole": 0.08, "range_of_the_like_atoms'_initial-state_shifts_from_this_one_eV": [-0.03, 0.2], "correction_for_the_hole's_images_already_included_eV": 2.98}}, {"line": "F 1s", "atom": "F3", "which_is": "F in C4F8, bonded to C", "atoms_like_it_with_itself": 6, "bond_lengths_ang": {"C": [1.34]}, "height_over_the_clean_face's_outermost_heavy_atom_ang": 4.2, "binding_energy_eV": {"r²SCAN": 694.44, "HSE06": 694.49, "PBEsol": 694.35}, "shifts": [{"from": "free C4F8's F bonded to C", "eV": {"r²SCAN": -0.29, "HSE06": -0.27, "PBEsol": -0.34}, "initial-state_part_in_r²SCAN_eV": 0.51, "final-state_part_in_r²SCAN_eV": -0.8}], "in_r²SCAN": {"bader_charge_without_and_with_the_hole_e": [-0.65, 0.08], "species'_gain_of_bader_electrons_with_the_hole": 0.07, "range_of_the_like_atoms'_initial-state_shifts_from_this_one_eV": [-0.03, 0.23], "correction_for_the_hole's_images_already_included_eV": 3.06}}, {"line": "Hf 4f7/2", "atom": "Hf4", "which_is": "surface Hf bonded to 6 O, and to F of the species", "atoms_like_it_with_itself": 2, "bond_lengths_ang": {"O": [1.97, 1.99, 2.1, 2.25, 2.26, 2.26], "species F": [2.66]}, "height_over_the_clean_face's_outermost_heavy_atom_ang": -0.9, "binding_energy_eV": {"r²SCAN": 21.53, "HSE06": 21.52, "PBEsol": 21.21}, "shifts": [{"from": "the substrate's own line", "eV": {"r²SCAN": -0.04, "HSE06": -0.02, "PBEsol": -0.03}, "initial-state_part_in_r²SCAN_eV": -0.19, "final-state_part_in_r²SCAN_eV": 0.15}], "in_r²SCAN": {"bader_charge_without_and_with_the_hole_e": [2.63, 2.77], "range_of_the_like_atoms'_initial-state_shifts_from_this_one_eV": [0.0, 0.25], "correction_for_the_hole's_images_already_included_eV": 2.27}}], "agreement_of_the_functionals": {"shifts_whose_sign_they_agree_on": 3, "shifts_whose_sign_they_disagree_on": 0, "other_shifts_within_0.1_eV_of_zero_in_one_or_more": 1, "their_mean_span": "0.07 eV, or 24% of the shifts' mean size"}, "clean_face's_top_atoms'_binding_energies_in_r²SCAN_eV": ["Hf bonded to 6 O, 1.4 Å deep: 21.67", "Hf bonded to 7 O, 1.4 Å deep: 21.33"], "structure": {"about": "In Å, with z along the outward normal. The atoms with lines are numbered, and the rest of the species and the slab's nearest atoms follow.", "cell_ang": [[11.87, 0.0, 0.0], [-4.945, 11.033, 0.0], [0.0, 0.0, 24.0]], "atoms": ["F1 0.00 0.00 0.00", "C2 -1.92 -1.78 1.94", "F3 -1.80 -2.92 2.64", "Hf4 0.98 0.13 -2.47", "F -3.14 -1.27 2.10", "C -0.74 -0.78 2.19", "F -1.15 0.48 2.30", "F 0.07 -1.10 3.20", "C -0.17 -1.11 0.76", "F 0.93 -1.84 0.78", "C -1.46 -1.95 0.45", "F -2.31 -1.33 -0.41", "F -1.26 -3.20 0.07", "O 2.51 -0.73 -1.58", "O 1.91 -0.63 -4.06", "O 2.26 1.81 -2.53", "O -0.89 0.22 -3.72", "O -0.19 -1.77 -2.17", "O -0.17 2.03 -2.04", "Hf -2.09 -1.34 -3.01", "O -4.03 -1.88 -2.61", "O -3.22 0.44 -2.70", "O -0.83 -5.35 -2.03", "Hf 3.58 -1.56 -3.01", "O -3.76 -4.39 -1.57", "Hf 0.37 -3.81 -2.75", "Hf 1.02 3.56 -2.74"]}, "run_times": ["the ground state of a slab in VASP, in PBEsol and then r²SCAN and then HSE06, with its answer to a field (120 atoms): 4,040 s on 16 vCPUs (AMD EPYC).", "a core hole of a slab in VASP, in PBEsol and then r²SCAN and then HSE06, 4 runs (120 atoms): 1,734 to 2,161 s each on 16 vCPUs (AMD EPYC, Intel Xeon)."]}